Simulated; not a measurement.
{"formula": "BaLa2Se4", "space_group": "I-42d", "property": "infrared spectrum", "method": {"name": "r²SCAN+rVV10, from the harmonic vibrations at Γ and the Born charges, with the response to a field in r²SCAN", "program": "dft", "known_error": "In our tests of r²SCAN on 200 measured infrared and Raman lines of 41 crystals, half of the frequencies were within 1.6% and nine in ten within 7%, soft ones worst, but no intensity was compared with a measurement."}, "notes": ["By symmetry, the optical modes are 4A1 + 5B1, seen in Raman spectra alone; 5B2 + 10E, seen in both Raman and infrared spectra; and 5A2, seen in neither.", "Only a few kinds of bond are examined in naming a mode's motion, so it may also stretch others.", "The lines are at their harmonic, transverse frequencies. Stability away from Γ wasn't calculated. Intensities are areas, averaged over directions and for a mole of the formula as it's written. A relative one has the largest as 100, and is null where symmetry forbids the line. Brackets give the direction of the field that is absorbed. Only the main shares of the kinetic energy are given.", "The remaining notes are on the crystal's structure and ground state.", "The gap in r²SCAN+rVV10 is typically 20 to 30% too narrow, by our tests."], "caution": "Some of these results are doubtful; see the notes after them.", "values": {"infrared_active_lines": 15, "strongest_line_cm-1": 152, "its_intensity_km_per_mol": 422, "total_intensity_km_per_mol": 1983, "highest_polar_longitudinal_frequency_cm-1": 210, "lines": [{"frequency_cm-1": 71, "symmetry": "E (⊥ c)", "relative_intensity": 6, "raman_active": true, "kinetic_energy": "La 41%, Ba 36%, Se 24%"}, {"frequency_cm-1": 72, "symmetry": "A1", "relative_intensity": null, "raman_active": true, "kinetic_energy": "La 98%"}, {"frequency_cm-1": 77, "symmetry": "B2 (∥ c)", "relative_intensity": 5, "raman_active": true, "kinetic_energy": "La 65%, Se 25%"}, {"frequency_cm-1": 81, "symmetry": "E (⊥ c)", "relative_intensity": 0, "raman_active": true, "kinetic_energy": "Se 52%, La 26%, Ba 23%"}, {"frequency_cm-1": 82, "symmetry": "B1", "relative_intensity": null, "raman_active": true, "kinetic_energy": "Ba 55%, La 42%"}, {"frequency_cm-1": 83, "symmetry": "A2", "relative_intensity": null, "raman_active": false, "kinetic_energy": "La 63%, Se 37%"}, {"frequency_cm-1": 92, "symmetry": "B2 (∥ c)", "relative_intensity": 12, "raman_active": true, "kinetic_energy": "Se 70%, Ba 21%", "motion": "stretches La–Se"}, {"frequency_cm-1": 98, "symmetry": "E (⊥ c)", "relative_intensity": 68, "raman_active": true, "kinetic_energy": "Se 51%, La 32%, Ba 17%"}, {"frequency_cm-1": 99, "symmetry": "E (⊥ c)", "relative_intensity": 3, "raman_active": true, "kinetic_energy": "Se 65%, La 18%, Ba 16%"}, {"frequency_cm-1": 102, "symmetry": "B1", "relative_intensity": null, "raman_active": true, "kinetic_energy": "La 57%, Ba 37%"}, {"frequency_cm-1": 108, "symmetry": "A2", "relative_intensity": null, "raman_active": false, "kinetic_energy": "La 56%, Se 44%"}, {"frequency_cm-1": 112, "symmetry": "A1", "relative_intensity": null, "raman_active": true, "kinetic_energy": "Se 99%", "motion": "stretches La–Se"}, {"frequency_cm-1": 112, "symmetry": "E (⊥ c)", "relative_intensity": 98, "raman_active": true, "kinetic_energy": "La 52%, Se 46%", "motion": "stretches La–Se"}, {"frequency_cm-1": 115, "symmetry": "A2", "relative_intensity": null, "raman_active": false, "kinetic_energy": "Se 75%, La 25%"}, {"frequency_cm-1": 123, "symmetry": "B2 (∥ c)", "relative_intensity": 35, "raman_active": true, "kinetic_energy": "Ba 45%, Se 36%, La 19%", "motion": "stretches Ba–Se"}, {"frequency_cm-1": 127, "symmetry": "E (⊥ c)", "relative_intensity": 92, "raman_active": true, "kinetic_energy": "Se 55%, La 23%, Ba 22%"}, {"frequency_cm-1": 136, "symmetry": "A2", "relative_intensity": null, "raman_active": false, "kinetic_energy": "Se 53%, La 47%", "motion": "stretches La–Se"}, {"frequency_cm-1": 137, "symmetry": "B2 (∥ c)", "relative_intensity": 8, "raman_active": true, "kinetic_energy": "Se 70%, La 25%", "motion": "stretches La–Se"}, {"frequency_cm-1": 138, "symmetry": "B1", "relative_intensity": null, "raman_active": true, "kinetic_energy": "Se 99%", "motion": "stretches La–Se"}, {"frequency_cm-1": 138, "symmetry": "E (⊥ c)", "relative_intensity": 4, "raman_active": true, "kinetic_energy": "Se 68%, La 20%"}, {"frequency_cm-1": 141, "symmetry": "E (⊥ c)", "relative_intensity": 12, "raman_active": true, "kinetic_energy": "Se 56%, Ba 36%", "motion": "stretches Ba–Se"}, {"frequency_cm-1": 149, "symmetry": "B1", "relative_intensity": null, "raman_active": true, "kinetic_energy": "Se 97%"}, {"frequency_cm-1": 152, "symmetry": "B2 (∥ c)", "relative_intensity": 100, "raman_active": true, "kinetic_energy": "Se 56%, La 44%", "motion": "stretches La–Se"}, {"frequency_cm-1": 153, "symmetry": "E (⊥ c)", "relative_intensity": 21, "raman_active": true, "kinetic_energy": "Se 45%, La 41%", "motion": "stretches La–Se and Ba–Se"}, {"frequency_cm-1": 153, "symmetry": "A1", "relative_intensity": null, "raman_active": true, "kinetic_energy": "Se 100%"}, {"frequency_cm-1": 163, "symmetry": "A2", "relative_intensity": null, "raman_active": false, "kinetic_energy": "Se 90%"}, {"frequency_cm-1": 165, "symmetry": "A1", "relative_intensity": null, "raman_active": true, "kinetic_energy": "Se 99%"}, {"frequency_cm-1": 166, "symmetry": "E (⊥ c)", "relative_intensity": 4, "raman_active": true, "kinetic_energy": "Se 94%", "motion": "stretches La–Se"}, {"frequency_cm-1": 174, "symmetry": "B1", "relative_intensity": null, "raman_active": true, "kinetic_energy": "Se 96%", "motion": "stretches Ba–Se and La–Se"}]}, "structure": {"cell": {"a": 9.277, "c": 9.211}, "sites": [["Ba", "4a", 0, 0, 0], ["La", "8d", 0.373, 0.25, 0.125], ["Se", "16e", 0.0775, 0.1694, 0.3107]], "relaxed_in": "r²SCAN+rVV10", "starting_structure": "a calculated one from the Materials Project"}, "ground_state": {"method": "r²SCAN+rVV10", "program": "dft", "energy_above_hull_meV_per_atom": 0, "magnetic_order": "none"}, "notes_on_the_results": {"notes": ["The second strongest line, at 112 cm⁻¹, is 98% as strong as the strongest, so a small error could make them change places.", "The Born charges, as means over directions and each element's atoms, are 2.67 for Ba, 4.10 for La and −2.72 for Se."]}, "run_times": {"this_property": ["r²SCAN+rVV10 finite-difference Γ-point phonons with their ground state (14 atoms, 32 k-points): 64 s on 16 vCPUs (AMD EPYC).", "r²SCAN DFPT permittivity and Born charges with their ground state (14 atoms, 32 k-points, further k-points of its own for the field's response): 33 s on 16 vCPUs (AMD EPYC).", "Together these used 26 vCPU-minutes."]}}